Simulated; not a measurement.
{"series": "Cl on the dangling bonds in a stack of nitrided SiO₂ on Si(001)", "what_changes": "the site", "about": "These values are gathered from the members' own records, and the series may have further members that aren't given here. A pair of members is compared in the methods that have both. The methods disagree on it if two put it in opposite orders, each by more than any stated margin, and it's otherwise too close to tell if one is within that margin. Signs are counted likewise. A percentage is null where the mean size is within the margin. Agreement between methods doesn't show that they're right.", "quantities": [{"quantity": "the binding energy against the free atoms or radicals, in eV, with the Fermi level at mid-gap in Si", "methods_and_checks": ["Plane-wave PAW DFT, with waves that fade out about a cutoff of 510 eV and end at 561, the one k-point (¼, ¼, ¼) and 0.01 eV of Gaussian smearing. The meta-GGA r²SCAN and the screened hybrid HSE06 each relaxed all the atoms, at a fixed lattice. The learned potential PET-MAD proposed the forms. Each defect is in its lowest held charge, and a group such as OH is whole unless a note says otherwise. A layer's band edges are calculated apart, in the same functional on a k-mesh, and lined up by the potential at its inner atoms. They are the bulk material's, and lack a thin layer's confinement, though a monolayer's are those of the lone sheet. A crystal's have r²SCAN's shift from spin–orbit coupling, which nothing else has, and a glass's lie in the tails of its bands. Against 10 measured activation energies of H₂'s reaction with dangling bonds and of the H's loss, with zero-point terms, HSE06 was 0.35 eV off on average (16% of their size). That missed our marks, but beat predicting no change between like cases. The others' mean misses were: HISS 0.36 eV (17%), r²SCAN 0.39 eV (18%). At the Si and Ge of a channel, its barriers counted from H₂ in the gas were on average 0.33 eV too low (21%), and its energies to free an H atom 0.48 eV too high (18%). Some of the measured barriers count from H₂ dissolved in the oxide, which could move that first error by 0.1 eV (6%) either way. Those are all in Si, SiGe, SiC or SiO₂, and no other material's, passivant's or step's energy was checked. r²SCAN's anharmonic X–H stretches were on average 2.6% from 12 measured ones, some of them on free surfaces. That failed our check, as it did no better between like cases than predicting no change. Against 10 measured levels of dangling bonds at Si and SiC under SiO₂, HSE06 was 0.58 eV off on average (28% of the gap). That failed our check, as it did no better between like cases than predicting no change. On Si its +1/0 levels were on average 0.31 eV too low (28%), and its 0/−1 levels 0.13 eV too high (12%). On SiC those of a C adatom over a second-layer C, which may not be the measured centre, were 2.01 eV too high (62%). Against 46 measured levels of main-group defects in bulk crystals, placed in the middle of such stacks' channels, HSE06 gave a value for 43, and was 0.13 eV off on average (7% of the gap). That missed our marks, but beat predicting no change between like cases. Against 24 measured levels of transition metals placed likewise, HSE06 was 0.18 eV off on average (13% of the gap). That passed our check. Against 9 measured levels in insulators, which are less surely assigned, HSE06 gave a value for 7, and was 0.54 eV off on average (8% of the insulator's calculated gap), mostly too low. That missed our marks, but beat predicting no change between like cases. Against 36 measured valence offsets at insulators, HSE06 was 0.73 eV off on average (36% of their size), mostly too low. That missed our marks, but beat predicting no change between like cases. HSE06's isotropic hyperfine couplings were a median of 22% from 9 measured ones. That missed our marks, but beat predicting no change between like cases."], "members": [{"member": "a dangling bond on N, backed by two Si, at H146, 2.0 Å into the amorphous SiO₂ from interface 2, Si(001) under nitrided SiO₂", "note": "At mid-gap HSE06 has the charge −1 when bare, and 0 with the passivant. The stack was built round an H atom at this site, so a larger passivant may have less room than one that was there as the insulator grew.", "HSE06": 0.62, "HISS": 0.73, "r²SCAN": 0.59}, {"member": "a dangling bond on Si, backed by three O, at H148, 5.9 Å into the amorphous SiO₂ from interface 1, Si(001) under nitrided SiO₂", "note": "The stack was built round an H atom at this site, so a larger passivant may have less room than one that was there as the insulator grew.", "HSE06": 3.67, "HISS": 3.76, "r²SCAN": 3.84}, {"member": "a dangling bond on Si, backed by three Si, at H133, 1.4 Å into the Si from interface 1, Si(001) under nitrided SiO₂", "note": "The stack was built round an H atom at this site, so a larger passivant may have less room than one that was there as the insulator grew.", "HSE06": 3.78, "HISS": 3.81, "r²SCAN": 3.88}], "agreement": {"margin": 0.05, "all methods": {"on_each_member's_sign": {"agree": 3, "disagree": 0}, "on_each_pair's_order": {"agree": 2, "disagree": 0, "too_close_to_tell": 1}}, "HISS against HSE06": {"on_each_member's_sign": {"agree": 3, "disagree": 0}, "on_each_pair's_order": {"agree": 2, "disagree": 0, "too_close_to_tell": 1}, "mean_difference": 0.0767, "mean_absolute_difference_as_percent_of_the_mean_size": 2.9, "mean_absolute_difference_in_changes_between_members_as_percent_of_their_mean_size": 2.5}, "r²SCAN against HSE06": {"on_each_member's_sign": {"agree": 3, "disagree": 0}, "on_each_pair's_order": {"agree": 2, "disagree": 0, "too_close_to_tell": 1}, "mean_difference": 0.08, "mean_absolute_difference_as_percent_of_the_mean_size": 3.7, "mean_absolute_difference_in_changes_between_members_as_percent_of_their_mean_size": 6.3}}}, {"quantity": "the energy that passivation takes up, in eV, with atoms exchanged with their elements and the Fermi level at mid-gap in Si", "methods_and_checks": ["Plane-wave PAW DFT, with waves that fade out about a cutoff of 510 eV and end at 561, the one k-point (¼, ¼, ¼) and 0.01 eV of Gaussian smearing. The meta-GGA r²SCAN and the screened hybrid HSE06 each relaxed all the atoms, at a fixed lattice. The learned potential PET-MAD proposed the forms. Each defect is in its lowest held charge, and a group such as OH is whole unless a note says otherwise. A layer's band edges are calculated apart, in the same functional on a k-mesh, and lined up by the potential at its inner atoms. They are the bulk material's, and lack a thin layer's confinement, though a monolayer's are those of the lone sheet. A crystal's have r²SCAN's shift from spin–orbit coupling, which nothing else has, and a glass's lie in the tails of its bands. Against 10 measured activation energies of H₂'s reaction with dangling bonds and of the H's loss, with zero-point terms, HSE06 was 0.35 eV off on average (16% of their size). That missed our marks, but beat predicting no change between like cases. The others' mean misses were: HISS 0.36 eV (17%), r²SCAN 0.39 eV (18%). At the Si and Ge of a channel, its barriers counted from H₂ in the gas were on average 0.33 eV too low (21%), and its energies to free an H atom 0.48 eV too high (18%). Some of the measured barriers count from H₂ dissolved in the oxide, which could move that first error by 0.1 eV (6%) either way. Those are all in Si, SiGe, SiC or SiO₂, and no other material's, passivant's or step's energy was checked. r²SCAN's anharmonic X–H stretches were on average 2.6% from 12 measured ones, some of them on free surfaces. That failed our check, as it did no better between like cases than predicting no change. Against 10 measured levels of dangling bonds at Si and SiC under SiO₂, HSE06 was 0.58 eV off on average (28% of the gap). That failed our check, as it did no better between like cases than predicting no change. On Si its +1/0 levels were on average 0.31 eV too low (28%), and its 0/−1 levels 0.13 eV too high (12%). On SiC those of a C adatom over a second-layer C, which may not be the measured centre, were 2.01 eV too high (62%). Against 46 measured levels of main-group defects in bulk crystals, placed in the middle of such stacks' channels, HSE06 gave a value for 43, and was 0.13 eV off on average (7% of the gap). That missed our marks, but beat predicting no change between like cases. Against 24 measured levels of transition metals placed likewise, HSE06 was 0.18 eV off on average (13% of the gap). That passed our check. Against 9 measured levels in insulators, which are less surely assigned, HSE06 gave a value for 7, and was 0.54 eV off on average (8% of the insulator's calculated gap), mostly too low. That missed our marks, but beat predicting no change between like cases. Against 36 measured valence offsets at insulators, HSE06 was 0.73 eV off on average (36% of their size), mostly too low. That missed our marks, but beat predicting no change between like cases. HSE06's isotropic hyperfine couplings were a median of 22% from 9 measured ones. That missed our marks, but beat predicting no change between like cases."], "members": [{"member": "a dangling bond on N, backed by two Si, at H146, 2.0 Å into the amorphous SiO₂ from interface 2, Si(001) under nitrided SiO₂", "note": "At mid-gap HSE06 has the charge −1 when bare, and 0 with the passivant. The stack was built round an H atom at this site, so a larger passivant may have less room than one that was there as the insulator grew.", "HSE06": 0.69, "HISS": 0.48, "r²SCAN": 0.71}, {"member": "a dangling bond on Si, backed by three O, at H148, 5.9 Å into the amorphous SiO₂ from interface 1, Si(001) under nitrided SiO₂", "note": "The stack was built round an H atom at this site, so a larger passivant may have less room than one that was there as the insulator grew.", "HSE06": -2.37, "HISS": -2.55, "r²SCAN": -2.54}, {"member": "a dangling bond on Si, backed by three Si, at H133, 1.4 Å into the Si from interface 1, Si(001) under nitrided SiO₂", "note": "The stack was built round an H atom at this site, so a larger passivant may have less room than one that was there as the insulator grew.", "HSE06": -2.48, "HISS": -2.6, "r²SCAN": -2.59}], "agreement": {"margin": 0.05, "all methods": {"on_each_member's_sign": {"agree": 3, "disagree": 0}, "on_each_pair's_order": {"agree": 2, "disagree": 0, "too_close_to_tell": 1}}, "HISS against HSE06": {"on_each_member's_sign": {"agree": 3, "disagree": 0}, "on_each_pair's_order": {"agree": 2, "disagree": 0, "too_close_to_tell": 1}, "mean_difference": -0.17, "mean_absolute_difference_as_percent_of_the_mean_size": 9.2, "mean_absolute_difference_in_changes_between_members_as_percent_of_their_mean_size": 2.8}, "r²SCAN against HSE06": {"on_each_member's_sign": {"agree": 3, "disagree": 0}, "on_each_pair's_order": {"agree": 2, "disagree": 0, "too_close_to_tell": 1}, "mean_difference": -0.0867, "mean_absolute_difference_as_percent_of_the_mean_size": 5.4, "mean_absolute_difference_in_changes_between_members_as_percent_of_their_mean_size": 6.0}}}]}